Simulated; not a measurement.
{"formula": "Rb2U2VSe6", "space_group": "C2/m", "property": "band gap", "method": {"name": "HSE06, without phonons or spin–orbit coupling", "program": "dft", "known_error": "We have no test on such magnets, and in our tests on four magnetic dioxides of actinides HSE06 missed the measured gap by 0.3 eV on average."}, "notes": ["The least direct gap is taken within one spin.", "HSE06's band edges were sought on its k-mesh, at points where the ground state's bands lie at or near their edges, and where its own levels pointed to a narrower gap. So a place that symmetry doesn't fix is usually taken from those bands, and is only rough.", "HSE06 can open a false gap in a magnetic chalcogenide, pnictide or intermetallic compound of V, Cr, Fe, Co or Ni that is really a metal, or make a real gap far too wide: in one of our tests three times the measured one.", "HSE06 with spin–orbit coupling isn't set up here for magnets.", "Spin–orbit coupling, which is left out, splits a partly filled f shell, and may change this gap markedly.", "Coordinates of k are in the reciprocal axes of the conventional cell.", "The remaining notes are on the crystal's structure and ground state.", "A partly filled 5f shell has several states in r²SCAN, and a calculation can end in one that is up to 0.1 eV per atom above the lowest, with another gap and another ranking of the magnetic orders.", "The ground state's moments on uranium are the spins alone, without the orbital moments that spin–orbit coupling brings. The real moments on uranium, and their order, may be quite different, or they may vanish.", "r²SCAN puts the filled 5f levels of uranium too high and the empty ones too low, which can close a gap, and then makes its magnetic order unreliable.", "r²SCAN+rVV10 can give a metal moments that are too large, or that the real one lacks, and can choose the wrong order."], "caution": "Some of these results are doubtful; see the notes after them.", "structure": {"cell": {"a": 7.016, "b": 12.023, "c": 8.438, "beta": 106.46}, "sites": [["Rb", "4g", 0, 0.1696, 0], ["U", "4h", 0, 0.3334, 0.5], ["V", "2c", 0, 0, 0.5], ["Se", "4i", 0.2525, 0, 0.311], ["Se", "8j", 0.2254, 0.1587, 0.6917]], "relaxed_in": "r²SCAN+rVV10", "starting_structure": "a calculated one from the Alexandria database"}, "values": {"band_gap_eV": 1.67, "gap_type": "indirect", "valence_top_at": "zone-boundary point k = (0, 1, 0)", "conduction_bottom_at": "Γ", "least_direct_gap_eV": 1.78, "least_direct_gap_at": "near k = (0, 0.5, 0)", "band_gap_with_spin_orbit_eV": null}, "ground_state": {"method": "r²SCAN+rVV10", "program": "dft", "energy_above_hull_meV_per_atom": 20, "band_gap_eV": 0.0, "band_gap_with_spin_orbit_eV": 0.0, "magnetic_order": "ferromagnetic", "kind_of_order_is_decided_in_this_method": false}, "notes_on_the_results": {"notes": ["Both edges belong to the majority spin.", "HSE06's state is the lower of two that were found with the d or f orbitals filled differently, by 47 meV per atom.", "The structure was relaxed as a metal's, since r²SCAN+rVV10 leaves it no gap.", "The remaining notes are on the crystal's structure and ground state.", "The magnetic order is undecided, since the lowest states are too close to rank with confidence.", "The ground state's bands, in r²SCAN+rVV10, touch or overlap only slightly, and that functional can close a real gap."]}, "run_times": {"this_property": ["HSE06 single point with band energies (11 atoms, 48 k-points, bands at 6 k-points, spin-polarised): 16 min on 16 vCPUs (Intel Xeon).", "HSE06 single point with band energies (11 atoms, 48 k-points, bands at 6 k-points, spin-polarised): 44 min on 32 vCPUs (Intel Xeon).", "PBEsol+U single point, 2 runs (11 atoms, 8 k-points, spin-polarised): 16 s to 3.0 min each on 4 vCPUs (Intel Xeon).", "PBEsol+U search for the lowest filling of the orbitals (11 atoms, 8 k-points, spin-polarised, light settings): 8.4 min on 4 vCPUs (Intel Xeon).", "Together these used 28 vCPU-hours."]}}